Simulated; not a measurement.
{"formula": "Sc6Co2In", "space_group": "Immm", "property": "electric field gradients and quadrupole couplings", "method": {"name": "r²SCAN", "program": "dft", "known_error": "In our tests on 74 crystals, none a known magnet or with a U, 83 quadrupole couplings lay typically 10% from the measured ones, but small ones can be far off, and in four salts with nearly degenerate d orbitals Fe's Mössbauer splittings were mostly 1.6 to 3 times too large."}, "notes": ["The gradients are for atoms at rest. Vzz is the tensor's principal value of largest size. A coupling is the size of eQVzz/h, for the isotope's tabulated quadrupole moment Q (Stone, IAEA, INDC(NDS)-0833, 2021). A site's number counts its element's sites in the structure's order.", "Spin–orbit coupling is left out, which can move the gradients at and beside In. In our tests it moved some heavy elements' by next to nothing, and Bi's in Bi₂Se₃ by over half.", "The gradients are those of the magnetic state, whose order, uneven filling of the orbitals or slight distortion can give a site a gradient or an asymmetry that the structure's symmetry forbids. Where it makes a site's atoms differ, the largest is given. An NQR line leaves out the hyperfine field of that order, which would split it.", "The remaining notes are on the crystal's structure and ground state.", "r²SCAN puts the magnetic metals Cr, Fe and Co too low in energy beside many of their compounds, so one that has been made can seem unstable, most of all where that element is among its competing phases.", "r²SCAN can give a metal moments that are too large, or that the real one lacks, and can choose the wrong order."], "caution": "Some of these results are doubtful; see the notes after them.", "structure": {"cell": {"a": 8.879, "b": 8.88, "c": 9.284}, "sites": [["Sc", "8l", 0, 0.2029, 0.1874], ["Sc", "8m", 0.2815, 0, 0.2339], ["Sc", "8n", 0.309, 0.2864, 0], ["Co", "4e", 0.1254, 0, 0], ["Co", "4i", 0, 0, 0.3835], ["In", "2b", 0, 0.5, 0.5], ["In", "2d", 0.5, 0, 0.5]], "relaxed_in": "r²SCAN", "starting_structure": "a calculated one from the Materials Project"}, "values": {"sites": {"Sc1": {"Vzz_1e21_V_per_m2": 1.55, "asymmetry": 0.83, "isotope": "45Sc", "quadrupole_coupling_size_MHz": 8.23, "highest_NQR_line_MHz": 1.64}, "Sc2": {"Vzz_1e21_V_per_m2": 2.12, "asymmetry": 0.41, "isotope": "45Sc", "quadrupole_coupling_size_MHz": 11.3, "highest_NQR_line_MHz": 2.37}, "Sc3": {"Vzz_1e21_V_per_m2": -3.65, "asymmetry": 0.09, "isotope": "45Sc", "quadrupole_coupling_size_MHz": 19.4, "highest_NQR_line_MHz": 4.16}, "Co1": {"Vzz_1e21_V_per_m2": -2.63, "asymmetry": 0.05, "isotope": "59Co", "quadrupole_coupling_size_MHz": 26.7, "highest_NQR_line_MHz": 5.72}, "Co2": {"Vzz_1e21_V_per_m2": 5.48, "asymmetry": 0.56, "isotope": "59Co", "quadrupole_coupling_size_MHz": 55.7, "highest_NQR_line_MHz": 11.5}, "In1": {"Vzz_1e21_V_per_m2": -2.92, "asymmetry": 0.54, "Vzz_axis": "along b", "isotope": "115In", "quadrupole_coupling_size_MHz": 54.6, "highest_NQR_line_MHz": 8.88}, "In2": {"Vzz_1e21_V_per_m2": 2.55, "asymmetry": 0.48, "Vzz_axis": "along a", "isotope": "115In", "quadrupole_coupling_size_MHz": 47.7, "highest_NQR_line_MHz": 7.8}}}, "ground_state": {"method": "r²SCAN", "program": "dft", "energy_above_hull_meV_per_atom": 18, "magnetic_order": "ferrimagnetic"}, "notes_on_the_results": {"notes": ["By Löwdin's projections, In1's p orbital along the axis of Vzz holds 1.05 electrons, and the two across it 1.01 each on average; In2's p orbital along the axis of Vzz holds 1.06 electrons, and the two across it 1.09 each on average. These counts move charge from anions to cations, so they compare only between sites with like neighbours, and to about 0.03 electron. In our tests an imbalance of under 0.2 electron followed the gradient poorly.", "At Sc1, Sc2, Sc3, Co1 and Co2, a coarser mesh of k-points may change the gradient by up to a quarter, or by 0.04 × 10²¹ V/m² where it is small.", "Where the asymmetry is near 1, Vzz's sign and axis say little."]}, "run_times": {"this_property": ["r²SCAN single point with electric field gradients, 2 runs (18 atoms, spin-polarised): 85 s (256 k-points) and 2.8 min (500 k-points) on 16 vCPUs (AMD EPYC).", "r²SCAN single point (18 atoms, 256 k-points, spin-polarised): 1.9 min on 16 vCPUs (AMD EPYC).", "Together these used 97 vCPU-minutes."]}}